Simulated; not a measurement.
{"formula": "In2GaTiBr6", "space_group": "P-1", "property": "magnetic ordering temperature, exchange couplings and magnons", "method": {"name": "r²SCAN+U+rVV10 (U = 1.4 eV on Ti) fit to collinear orders' energies, with a classical Monte Carlo", "program": "The DFT code and UppASD 6.0.2", "known_error": "On oxides and fluorides with a U it was mostly too low, and came within a quarter of the measured ordering temperature for 7 of 9 in our first test but only 1 of 11 in a second, where it gave 0.1 to 2 times the measured one, and it was far too high for a ferromagnetic iodide."}, "notes": ["These values belong to the calculated collinear order, which may well not be the real one, and another order would have others.", "The couplings are from the energies of collinear orders, with the relaxed crystal held. 18 runs were made, in cells of up to 40 atoms. The k-meshes have 12 to 18 points.", "The Curie–Weiss temperature is much rougher than an ordering temperature, and can have the wrong sign where couplings compete.", "With the same couplings, quantum spins S would have mean-field and Curie–Weiss temperatures (S + 1)/S times as large as these classical ones.", "With a U the couplings and magnons may still be too strong. Classical spins order too low, which can hide that in the temperature.", "The remaining notes are on the crystal's structure and ground state.", "In our tests on five chlorides and bromides, the gap in r²SCAN with a U was up to 1.5 eV too narrow.", "r²SCAN+U+rVV10 can choose the wrong magnetic order, or give one to a crystal that really has none.", "A U can give moments to a compound with one d electron that really has none, as it does the metal SrVO₃, and VO₂, whose ions really pair.", "With a U, an order of the d orbitals can distort a crystal far more than it really does."], "caution": "Some of these results are doubtful; see the notes after them.", "structure": {"cell": {"a": 7.254, "b": 7.255, "c": 7.324, "alpha": 66.93, "beta": 66.82, "gamma": 67.29}, "sites": [["In", "2i", 0.2512, 0.2705, 0.255], ["Ga", "1a", 0, 0, 0], ["Ti", "1h", 0.5, 0.5, 0.5], ["Br", "2i", 0.1774, 0.6947, 0.3553], ["Br", "2i", 0.2962, 0.6434, 0.8206], ["Br", "2i", 0.3608, 0.179, 0.6962]], "relaxed_in": "r²SCAN+U+rVV10 (U = 1.4 eV on Ti)", "starting_structure": "a calculated one from the Alexandria database"}, "values": {"curie_temperature_K": null}, "ground_state": {"method": "r²SCAN+U+rVV10", "program": "dft", "energy_above_hull_meV_per_atom": 67, "magnetic_order": "ferromagnetic", "kind_of_order_is_decided_in_this_method": false}, "notes_on_the_results": {"notes": ["The fit is too poor for any of the figures below to be given as a value. Such a misfit comes from couplings of more than two spins, from orbitals that are filled differently in different orders, or from longer couplings than could be fitted.", "They are fitted to E = −Σ J e·e over pairs of unit vectors, so a positive J favours parallel spins. There are 6 couplings, out to 8.0 Å, which take in those of longer bonds. Of the couplings, 3 are too small to tell from none, and taken as none. The fit misses the energies by 0.06 meV per spin, where those energies span 0.55 meV per spin. The spins are Ti 1.0 μB, by the orders' net moments.", "The chief couplings in meV, each with the first atom's number of such neighbours: Ti–Ti −0.08 (2 at 7.25 Å), +0.06 (2 at 7.25 Å), +0.11 (2 at 7.32 Å).", "All of one atom's couplings add up to: Ti +0.17 meV.", "Cooled in UppASD, the model ends in another collinear order, 0.15 meV per spin below this order. That gain is 64.0% of the cooled state's energy. In that state the Ti–Ti pairs at 7.25 Å that are parallel in this order have a mean cosine of 0.00.", "In a classical Monte Carlo (UppASD) the cooled state orders at 1.3 K, against 1.8 K in mean field. That state isn't the collinear order that was calculated. The Curie–Weiss temperature is +0.66 K for these classical spins.", "The remaining notes are on the crystal's structure and ground state.", "The crystal's relaxation moved far from the starting structure.", "The crystal's relaxation began in space group R3 with 10 atoms in the primitive cell, and didn't keep that symmetry.", "The magnetic order is undecided, since the lowest states are too close to rank with confidence. The spins lie 7.3 Å or more apart and hardly couple, so they would be paramagnetic at all but the lowest temperatures.", "The gap depends on the order: in r²SCAN+U+rVV10 and on the same k-points, another state, with opposed spins and no net moment, has a gap that is 0.15 eV wider."]}, "run_times": {"this_property": ["r²SCAN+U+rVV10 single point, 18 runs (spin-polarised): from 10 s (20 atoms, 18 k-points) to 39 s (40 atoms, 12 k-points) on 16 vCPUs (AMD EPYC), summing to 4.9 min.", "UppASD, classical Heisenberg Monte Carlo temperature scan with the model's ground state (1 spin and 3 couplings per cell, supercells of some thousands of spins): 28 s on 16 vCPUs (AMD EPYC).", "Together these used 86 vCPU-minutes."]}}